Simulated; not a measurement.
{"formula": "NaI3O8", "space_group": "P-4", "property": "point defect", "of": {"defect": "Cr on Na's site", "site_is_one_of": [["Na", "1a", 0, 0, 0], ["Na", "1c", 0.5, 0.5, 0]]}, "method": {"name": "r²SCAN supercell at one k-point, searched from several starting structures in PBEsol, corrected for its size, and set against HSE06's band edges", "program": "VASP 6.6.1, with our DFT code for the band edges and the permittivity, and pydefect 0.10.1 for the correction", "known_error": "Twenty-nine levels of Ti to Cu, nearly all in tetrahedral semiconductors, were 0.2 eV from measured ones on average, but both in gaps of over 3.5 eV were 0.8 too high; formation energies were 0.5 eV off for Schottky and Frenkel pairs, nearly all in halides, and a like calculation of neutral oxygen vacancies was 0.8 eV off."}, "notes": ["Charges from +5 to −1 were calculated, in a supercell of 48 atoms whose images lie 10.0 Å apart. There, at one mean-value k-point, away from Γ, VASP relaxed 31 defect structures with PBEsol, and then, with r²SCAN, the best at each charge that the defect held. A relaxation stops, often at its first step in the second functional, once it is predicted to gain under 4 meV more in the first or 8 meV in the second, and that gain is counted. One that runs out of steps may have up to 50 meV left. The size correction (after Kumagai and Oba) uses a static permittivity of 7.1 to 17.6 by axis.", "The band edges are HSE06's, by our DFT code, 4.6 eV apart. Aligned by the mean electrostatic potential, HSE06's valence-band top lies 0.65 eV below r²SCAN's, and its conduction-band bottom 0.29 eV above r²SCAN's, whose gap is 3.72 eV with the supercell's settings. These values leave out spin–orbit coupling, which narrows the ground state's gap by 0.09 eV. Unless it is said below, a deep level stays put while those edges move, so its depth changes by that edge's shift.", "Only the nearest neighbours are listed, so longer bonds may be left out.", "The remaining notes are on the crystal's structure and ground state.", "The gap in r²SCAN is typically 20 to 30% too narrow, by our tests."], "caution": "Some of these results are doubtful; see the notes after them.", "structure": {"cell": {"a": 8.15, "c": 5.766}, "sites": [["Na", "1a", 0, 0, 0], ["Na", "1c", 0.5, 0.5, 0], ["I", "2g", 0, 0.5, 0.1059], ["I", "4h", 0.23, 0.2482, 0.613], ["O", "4h", 0.0133, 0.2257, 0.6583], ["O", "4h", 0.0891, 0.7343, 0.1412], ["O", "4h", 0.1675, 0.4472, 0.3017], ["O", "4h", 0.2682, 0.4272, 0.7873]], "relaxed_in": "r²SCAN", "starting_structure": "a calculated one from the Materials Project"}, "values": {"stable_charges": null, "transition_levels": null, "formation_energy_with_fermi_level_at_valence_band_top_eV": null, "formation_energy_with_fermi_level_in_mid_gap_eV": null}, "ground_state": {"method": "r²SCAN", "program": "our DFT code", "energy_above_hull_meV_per_atom": 0, "magnetic_order": "none"}, "notes_on_the_results": {"notes": ["The defect's levels aren't settled, since at a charge of +5, +4, 0 and −1 the whole cell rearranged. Started from the same rearrangement, the perfect supercell gains nothing that matters in PBEsol, so the rearrangement is the defect's own, and reaches too far for this cell.", "The study goes on without counting those runs of the defect, so none of the numbers below is settled. That leaves no calculated state at a charge of +5, +4, 0 and −1, though one there may be stable. It may lie far lower, so any formation energy below may be far too high, and any charge beyond those that were calculated is a guess. As the Fermi level rises through the gap, the defect's charge goes from +3 to +2, then +1, then 0. (+3/+2) lies 0.83 eV above the valence-band top and 3.82 eV below the conduction-band bottom. (+2/+1) lies 3.04 eV above the valence-band top and 1.61 eV below the conduction-band bottom. (+1/0) isn't settled: at a charge of 0, a state that holds its electron may be missing. It isn't known whether the defect can turn negative.", "At a charge of +3, with two unpaired electrons and 86% of the atoms' spin on one Cr, it has 5 O at 1.75 to 1.98 Å, where Na had 8 O at 2.43 to 2.70 Å (of which 3 O are now 3.21 to 3.54 Å away), and lies 0.9 Å off the site, and 4 O atoms have moved 0.6 to 0.8 Å off their sites. At a charge of +2, with three unpaired electrons and 96% of the atoms' spin on one Cr, it has 6 O at 1.99 to 2.18 Å, where Na had 8 O at 2.43 to 2.70 Å (of which 2 O are now 3.23 Å away), and lies 0.5 Å off the site. At a charge of +1, with two unpaired electrons and 76% of the atoms' spin on one Cr, it has 6 O at 1.91 to 2.29 Å, where Na had 8 O at 2.43 to 2.70 Å (of which 2 O are now 3.20 to 3.32 Å away), and lies 0.5 Å off the site.", "Formation energy, not settled: 3.42 eV with the Fermi level in mid-gap (−2.06 eV at the valence-band top and 6.39 eV or less at the conduction-band bottom), with chemical potentials, counted from the elements at 0 K, of −6.85 eV for Cr and −3.91 eV for Na, in equilibrium with solid NaIO₃ from the Materials Project and solid Na₂Cr₂O₇ from the Materials Project. By these energies the crystal can't form from I₂ and O₂ at 1000 K and 1 bar (−1.06 eV for I and −1.10 eV for O), so the growth that needs the least of those gases is taken, whether or not it is the best. Where the energy is below zero, the defect would form until it had moved the Fermi level.", "At a charge of +1 the defect can capture a hole from the valence-band top, which frees 3.04 eV. Its luminescence isn't settled, since its levels aren't, so these numbers are only for information. The atoms then move, by 5.9 amu^½ Å in mass-weighted distance, and give 1.74 eV to phonons, so the emission peaks at 1.30 eV. Of that relaxation, 0.48 eV is the correction for the cell's size, mostly for the ions' polarisation beyond it. The motion and its forces are only those within the cell. By the forces that set off that motion, the phonons' mean energy is 36 meV, and so the Huang–Rhys factor is 49. That makes the band 0.59 eV wide at half its height in the cold, and 0.76 eV at 300 K. The two states' parabolas cross 0.24 eV up, which is the classical barrier to capture without light. Any error in HSE06's gap passes into these energies.", "At a charge of +5, +4, +3, +2, +1, 0 and −1 at least one starting structure didn't settle, or rearranged the whole cell, and is left out. It didn't settle on every site, so a lower one may have been missed. Where Cr has a partly filled d or f shell, its levels are less sure, since r²SCAN misplaces such a shell. The spin isn't settled, since with four unpaired electrons the charge of +1 lies only about 0.01 eV higher than with two.", "These further numbers aren't settled. States at a charge of +5, +4, 0 and −1 aren't counted, since the whole cell rearranged. If they are counted, then by r²SCAN's own states, at +5, +4, +3, +2, +1, 0 and −1, (+5/+4) lies 0.10 eV above the valence-band top, (+4/+3) lies 0.33 eV above the valence-band top, the metastable (+1/0) lies 1.73 eV below the conduction-band bottom, (+2/0) lies 1.67 eV below the conduction-band bottom and (0/−1) lies 1.61 eV below the conduction-band bottom."]}, "run_times": {"this_property": ["Our DFT code, r²SCAN single point (24 atoms, 24 k-points): 20 s on 4 vCPUs (Intel Xeon).", "Our DFT code, HSE06 single point with band energies (24 atoms, 16 k-points, bands at 2 k-points): 1.9 min on 16 vCPUs (AMD EPYC).", "Our DFT code, r²SCAN single point with band energies (24 atoms, 54 k-points, bands at 4 k-points): 25 s on 4 vCPUs (AMD EPYC).", "Our DFT code, r²SCAN DFPT Γ-point phonons, permittivity and Born charges with their ground state (24 atoms, 24 k-points, 96-point k-mesh for the field's response in a reduced basis): 22 min on 16 vCPUs (Intel Xeon).", "pydefect, finite-size charge corrections, 39 runs: 1 to 4 s each on 4 vCPUs, summing to 74 s.", "Its runs, timed or not, include those on the perfect crystal, and any on an element, but not those behind its hull of competing phases."]}}